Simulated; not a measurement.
{"formula": "VTe2", "space_group": "C2/m", "property": "relaxed structure and formation energy", "method": {"name": "r²SCAN+rVV10", "program": "dft", "known_error": "On layered crystals in our tests, it missed measured formation enthalpies by 0.08 eV per atom and volumes by 1.9% on average. Its competing phases and elements may have used any of our builds. Put on one zero, their energies agreed within 0.13 meV per atom in nine of ten, but about one magnetic run in fifty ended in another state."}, "notes": ["A learned potential took the relaxation's first steps, and DFT finished it. No distortion of lower symmetry was looked for, except any that an order of spins or orbitals brings, so the crystal may be unstable against one.", "The values with spin–orbit coupling rest on a further run, with no atom moved and the spins started along c. All the others leave it out.", "The hull is built from a list of measured and predicted phases of these elements, in the same method. Most of those were relaxed by a learned potential and then loosely by DFT, which in a few left the potential's cell as it was.", "In our tests the cohesive energies of 22 transition metals missed by 0.4 eV per atom on average, and a compound carries its elements' errors in proportion.", "The states at the Fermi level are averaged over about 0.1 eV.", "The formation energy is relative to bcc V and trigonal Te.", "r²SCAN+rVV10 can give a metal moments that are too large, or that the real one lacks, and can choose the wrong order.", "r²SCAN's large moments on V made several metals' volumes over 5% too large in our tests."], "caution": "Some of these results are doubtful; see the notes after them.", "structure": {"cell": {"a": 6.256, "b": 3.823, "c": 6.493, "beta": 90.73}, "sites": [["V", "2a", 0, 0, 0], ["Te", "4i", 0.3335, 0, 0.7443]], "relaxed_in": "r²SCAN+rVV10", "before_relaxation": {"source": "a calculated one from the Materials Project", "space_group": "P-3m1", "cell": {"a": 3.656, "c": 6.954}, "sites": [["V", "1a", 0, 0, 0], ["Te", "2d", "1/3", "2/3", 0.2458]]}}, "values": {"formation_energy_eV_per_atom": -0.447, "energy_above_hull_meV_per_atom": 99, "cohesive_energy_eV_per_atom": 3.76, "band_gap_eV": 0.0, "states_at_fermi_level_per_eV_per_atom": 0.47, "unenhanced_sommerfeld_coefficient_mJ_per_K2_per_mol_of_atoms": 1.12, "density_g_per_cm3": 6.55, "volume_Å3_per_atom": 25.88, "magnetic_order": "ferromagnetic", "kind_of_order_is_decided_in_this_method": false, "net_moment_μB_per_formula_unit": 1.3, "formation_energy_with_spin_orbit_eV_per_atom": -0.446, "band_gap_with_spin_orbit_eV": 0.0, "states_at_fermi_level_with_spin_orbit_per_eV_per_atom": 0.48, "dimensions_of_bonding": 2, "is_polar": false, "nearest_neighbours_Å": {"V–Te": 2.68}, "neighbours": {"V": "6 Te (2 at 2.68 and 4 at 2.73 Å) [VTe₆ octahedron, angles 85 to 95°]", "Te": "3 V (1 at 2.68 and 2 at 2.73 Å)"}, "shortest_distances_of_other_pairs_Å": {"V–V": 3.67}, "lowest_mixture_of_other_formulas": [{"formula": "V5Te8", "space_group": "C2/m", "share_of_atoms": 0.867, "formation_energy_eV_per_atom": -0.555, "structure_is_from": "the Materials Project"}, {"formula": "Te", "share_of_atoms": 0.133}], "energy_above_that_mixture_meV_per_atom": 34}, "measured": ["Measured: volume 24.47 Å³/atom (diffraction)."], "notes_on_the_results": {"notes": ["The crystal's relaxation began in space group P-3m1 with 3 atoms in the primitive cell, and didn't keep that symmetry.", "Through its 6 Te, V shares edges with 6 V.", "The strongest bonds, judged by their lengths, form layers, and the shortest contact between those is Te–Te at 3.82 Å.", "The crystal lies 99 meV per atom above another structure of this formula, one built by analogy with a form of MnTe₂, in space group Pa-3. That structure has a formation energy of −0.547 eV per atom and 25.7 Å³ per atom, and is listed with 12 atoms in its primitive cell. On its own mesh of k-points, that structure's gap is 0.5 eV in r²SCAN+rVV10 (a full calculation may find another magnetic order, and a gap that differs by about 1 eV).", "Another structure of this formula, one from the Materials Project in space group P-3m1, lies 4 meV per atom above the crystal, which counts as a tie, and has nearly the same volume.", "The magnetic order is undecided, since the lowest states are too close to rank with confidence.", "The starting structure's symmetry leaves electrons in a partly filled degenerate level, so strains that split it were tried too, and led to this state."]}, "run_times": {"relaxation_and_ground_state": ["r²SCAN+rVV10 single point, 2 runs (spin-polarised): 12 s (3 atoms, 196 k-points) and 12 s (6 atoms, 324 k-points, light settings) on 4 vCPUs.", "r²SCAN+rVV10 relaxation, 5 runs (spin-polarised): from 6 s (3 atoms, 576 k-points, 2 steps) to 1.9 min (12 atoms, 112 k-points, 10 steps) on 4 vCPUs, summing to 3.2 min.", "r²SCAN+rVV10 relaxation, 4 runs (spin-polarised): from 16 s (6 atoms, 560 k-points, 6 steps) to 1.7 min (12 atoms, 288 k-points, 5 steps) on 16 vCPUs (AMD EPYC), summing to 2.9 min.", "r²SCAN+rVV10 relaxation, 3 runs (6 atoms, spin-polarised): from 4 s (224 k-points, 6 steps) to 6 s (224 k-points, 12 steps) on one H100 GPU, summing to 16 s.", "r²SCAN+rVV10 single point, 18 runs: from 4 s (3 atoms, 648 k-points, light settings) to 67 s (6 atoms, 1,620 k-points, spin-polarised) on 4 vCPUs, summing to 4.4 min.", "r²SCAN+rVV10 single point, 2 runs (12 atoms, 216 k-points, spin-polarised, light settings): 3 s each on one H100 GPU.", "r²SCAN+rVV10 single point (12 atoms, 216 k-points, spin-polarised, light settings): 7 s on 16 vCPUs (AMD EPYC).", "r²SCAN+rVV10 single point with band energies (3 atoms, 2,916 k-points, bands at 727 k-points, spin-polarised): 23 s on 16 vCPUs (Intel Xeon).", "r²SCAN+rVV10 single point with density of states (3 atoms, 2,023 k-points, spin-polarised): 33 s on 16 vCPUs (Intel Xeon).", "r²SCAN+rVV10+SOC single point with density of states (3 atoms, 2,023 k-points): 2.0 min on 16 vCPUs (AMD EPYC).", "Together these used 2.1 vCPU-hours and 22 s of an H100."]}}